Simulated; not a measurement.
{"formula": "Sr2MgGe2O7", "space_group": "P-42_1m", "property": "shifts of the vibrations at Γ with pressure", "method": {"name": "harmonic modes at Γ, from force constants by perturbation theory in r²SCAN, in cells with 2% less and more volume, with the shape and atoms relaxed", "program": "The DFT code, with our own scripts for the modes and their slopes", "known_error": "In our tests on 14 insulators without moments, half of 62 measured slopes, all under 10 cm⁻¹ per GPa, were met within 0.4, and nine in ten within 1.1."}, "notes": ["A Grüneisen parameter is −d ln ν/d ln V, and a slope is that times the frequency over the bulk modulus, both at zero pressure and 0 K.", "In our tests, two codes' Grüneisen parameters differed by up to 0.15 for lines above 170 cm⁻¹, and mostly by up to 0.4 for those from 90 to 150, and none under 90 was compared. For a line near 90 cm⁻¹ that pressure softens fast, they were −5.9 and −4.4.", "Polar modes are taken at their transverse frequencies.", "The remaining notes are on the crystal's structure and ground state.", "The gap in r²SCAN is typically 20 to 30% too narrow, by our tests."], "values": {"highest_mode_slope_cm-1_per_GPa": 8.6, "highest_mode_gruneisen_parameter": 0.84, "least_gruneisen_parameter_of_modes_from_50_cm-1": 0.2, "modes": [{"frequency_cm-1": 65, "symmetry": "B1", "allowed_in": "Raman", "gruneisen_parameter": 3.6, "slope_cm-1_per_GPa": 2.8, "kinetic_energy_and_motion": "Sr 95%"}, {"frequency_cm-1": 68, "symmetry": "E", "allowed_in": "Raman and infrared", "gruneisen_parameter": 2.8, "slope_cm-1_per_GPa": 2.3, "kinetic_energy_and_motion": "Sr 43%, O 39%"}, {"frequency_cm-1": 70, "symmetry": "A2", "allowed_in": "neither Raman nor infrared", "gruneisen_parameter": 7.1, "slope_cm-1_per_GPa": 5.9, "kinetic_energy_and_motion": "Sr 67%, O 28%"}, {"frequency_cm-1": 107, "symmetry": "E", "allowed_in": "Raman and infrared", "gruneisen_parameter": 2.8, "slope_cm-1_per_GPa": 3.6, "kinetic_energy_and_motion": "Sr 60%, Ge 20%, O 18%"}, {"frequency_cm-1": 109, "symmetry": "A1", "allowed_in": "Raman", "gruneisen_parameter": 2.8, "slope_cm-1_per_GPa": 3.6, "kinetic_energy_and_motion": "Sr 97%"}, {"frequency_cm-1": 118, "symmetry": "E", "allowed_in": "Raman and infrared", "gruneisen_parameter": 0.9, "slope_cm-1_per_GPa": 1.3, "kinetic_energy_and_motion": "Ge 43%, Sr 35%, O 18%"}, {"frequency_cm-1": 124, "symmetry": "E", "allowed_in": "Raman and infrared", "gruneisen_parameter": 1.3, "slope_cm-1_per_GPa": 1.9, "kinetic_energy_and_motion": "Sr 53%, Ge 25%, O 18%"}, {"frequency_cm-1": 130, "symmetry": "B1", "allowed_in": "Raman", "gruneisen_parameter": 1.2, "slope_cm-1_per_GPa": 1.9, "kinetic_energy_and_motion": "O 51%, Ge 48%; turns Ge₂O₇ groups"}, {"frequency_cm-1": 135, "symmetry": "A1", "allowed_in": "Raman", "gruneisen_parameter": 0.8, "slope_cm-1_per_GPa": 1.4, "kinetic_energy_and_motion": "Sr 53%, Ge 27%, O 20%"}, {"frequency_cm-1": 147, "symmetry": "A2", "allowed_in": "neither Raman nor infrared", "gruneisen_parameter": 0.2, "slope_cm-1_per_GPa": 0.4, "kinetic_energy_and_motion": "Ge 41%, O 32%, Sr 28%; turns Ge₂O₇ groups"}, {"frequency_cm-1": 152, "symmetry": "B2", "allowed_in": "Raman and infrared", "gruneisen_parameter": 1.9, "slope_cm-1_per_GPa": 3.4, "kinetic_energy_and_motion": "Sr 77%"}, {"frequency_cm-1": 156, "symmetry": "E", "allowed_in": "Raman and infrared", "gruneisen_parameter": 0.9, "slope_cm-1_per_GPa": 1.7, "kinetic_energy_and_motion": "O 68%, Ge 30%"}, {"frequency_cm-1": 156, "symmetry": "A1", "allowed_in": "Raman", "gruneisen_parameter": 1.3, "slope_cm-1_per_GPa": 2.5, "kinetic_energy_and_motion": "Ge 50%, O 27%, Sr 23%; shifts Ge₂O₇ groups"}, {"frequency_cm-1": 180, "symmetry": "B1", "allowed_in": "Raman", "gruneisen_parameter": 0.27, "slope_cm-1_per_GPa": 0.6, "kinetic_energy_and_motion": "Mg 51%, O 43%"}, {"frequency_cm-1": 188, "symmetry": "E", "allowed_in": "Raman and infrared", "gruneisen_parameter": 1.98, "slope_cm-1_per_GPa": 4.4, "kinetic_energy_and_motion": "Sr 63%, O 24%"}, {"frequency_cm-1": 191, "symmetry": "B2", "allowed_in": "Raman and infrared", "gruneisen_parameter": 1.4, "slope_cm-1_per_GPa": 3.2, "kinetic_energy_and_motion": "Sr 56%, O 27%, Mg 16%"}, {"frequency_cm-1": 213, "symmetry": "E", "allowed_in": "Raman and infrared", "gruneisen_parameter": 0.96, "slope_cm-1_per_GPa": 2.4, "kinetic_energy_and_motion": "O 82%, Mg 16%; turns Ge₂O₇ groups"}, {"frequency_cm-1": 214, "symmetry": "A1", "allowed_in": "Raman", "gruneisen_parameter": 2.09, "slope_cm-1_per_GPa": 5.3, "kinetic_energy_and_motion": "O 46%, Ge 30%, Sr 24%; bends Ge₂O₇ groups"}, {"frequency_cm-1": 215, "symmetry": "A2", "allowed_in": "neither Raman nor infrared", "gruneisen_parameter": 1.11, "slope_cm-1_per_GPa": 2.8, "kinetic_energy_and_motion": "O 95%; bends Ge₂O₇ groups"}, {"frequency_cm-1": 223, "symmetry": "B2", "allowed_in": "Raman and infrared", "gruneisen_parameter": 1.18, "slope_cm-1_per_GPa": 3.1, "kinetic_energy_and_motion": "O 48%, Ge 42%; bends Ge₂O₇ groups"}, {"frequency_cm-1": 233, "symmetry": "B1", "allowed_in": "Raman", "gruneisen_parameter": 0.77, "slope_cm-1_per_GPa": 2.1, "kinetic_energy_and_motion": "O 96%; bends Ge₂O₇ groups"}, {"frequency_cm-1": 235, "symmetry": "B2", "allowed_in": "Raman and infrared", "gruneisen_parameter": 0.42, "slope_cm-1_per_GPa": 1.2, "kinetic_energy_and_motion": "Ge 38%, Mg 28%, Sr 18%"}, {"frequency_cm-1": 245, "symmetry": "E", "allowed_in": "Raman and infrared", "gruneisen_parameter": 1.34, "slope_cm-1_per_GPa": 3.9, "kinetic_energy_and_motion": "O 79%, Ge 17%; bends Ge₂O₇ groups"}, {"frequency_cm-1": 257, "symmetry": "A1", "allowed_in": "Raman", "gruneisen_parameter": 0.74, "slope_cm-1_per_GPa": 2.3, "kinetic_energy_and_motion": "O 98%; bends Ge₂O₇ groups"}, {"frequency_cm-1": 292, "symmetry": "E", "allowed_in": "Raman and infrared", "gruneisen_parameter": 0.54, "slope_cm-1_per_GPa": 1.9, "kinetic_energy_and_motion": "O 63%, Mg 23%; bends Ge₂O₇ groups"}, {"frequency_cm-1": 293, "symmetry": "B2", "allowed_in": "Raman and infrared", "gruneisen_parameter": 0.96, "slope_cm-1_per_GPa": 3.4, "kinetic_energy_and_motion": "O 80%; bends Ge₂O₇ groups"}, {"frequency_cm-1": 307, "symmetry": "A2", "allowed_in": "neither Raman nor infrared", "gruneisen_parameter": 0.3, "slope_cm-1_per_GPa": 1.1, "kinetic_energy_and_motion": "O 64%, Ge 32%; bends Ge₂O₇ groups"}, {"frequency_cm-1": 312, "symmetry": "B1", "allowed_in": "Raman", "gruneisen_parameter": 0.28, "slope_cm-1_per_GPa": 1.0, "kinetic_energy_and_motion": "O 71%, Ge 28%; bends Ge₂O₇ groups"}, {"frequency_cm-1": 322, "symmetry": "E", "allowed_in": "Raman and infrared", "gruneisen_parameter": 0.48, "slope_cm-1_per_GPa": 1.8, "kinetic_energy_and_motion": "O 75%, Ge 16%; bends Ge₂O₇ groups"}, {"frequency_cm-1": 347, "symmetry": "E", "allowed_in": "Raman and infrared", "gruneisen_parameter": 0.35, "slope_cm-1_per_GPa": 1.5, "kinetic_energy_and_motion": "O 54%, Mg 41%"}, {"frequency_cm-1": 365, "symmetry": "A1", "allowed_in": "Raman", "gruneisen_parameter": 0.39, "slope_cm-1_per_GPa": 1.7, "kinetic_energy_and_motion": "O 66%, Ge 32%; bends Ge₂O₇ groups"}, {"frequency_cm-1": 418, "symmetry": "E", "allowed_in": "Raman and infrared", "gruneisen_parameter": 0.57, "slope_cm-1_per_GPa": 2.8, "kinetic_energy_and_motion": "O 90%; bends Ge₂O₇ groups"}, {"frequency_cm-1": 422, "symmetry": "B2", "allowed_in": "Raman and infrared", "gruneisen_parameter": 0.66, "slope_cm-1_per_GPa": 3.3, "kinetic_energy_and_motion": "O 86%; bends Ge₂O₇ groups"}, {"frequency_cm-1": 447, "symmetry": "A2", "allowed_in": "neither Raman nor infrared", "gruneisen_parameter": 1.18, "slope_cm-1_per_GPa": 6.3, "kinetic_energy_and_motion": "O 99%; bends Ge₂O₇ groups"}, {"frequency_cm-1": 467, "symmetry": "A1", "allowed_in": "Raman", "gruneisen_parameter": 0.97, "slope_cm-1_per_GPa": 5.4, "kinetic_energy_and_motion": "O 83%, Ge 17%"}, {"frequency_cm-1": 501, "symmetry": "B2", "allowed_in": "Raman and infrared", "gruneisen_parameter": 0.75, "slope_cm-1_per_GPa": 4.5, "kinetic_energy_and_motion": "O 69%, Ge 29%; stretches Ge–O symmetrically"}, {"frequency_cm-1": 502, "symmetry": "B1", "allowed_in": "Raman", "gruneisen_parameter": 1.56, "slope_cm-1_per_GPa": 9.4, "kinetic_energy_and_motion": "O 52%, Mg 44%; stretches Mg–O"}, {"frequency_cm-1": 515, "symmetry": "E", "allowed_in": "Raman and infrared", "gruneisen_parameter": 1.42, "slope_cm-1_per_GPa": 8.7, "kinetic_energy_and_motion": "Mg 47%, O 45%; stretches Mg–O"}, {"frequency_cm-1": 518, "symmetry": "A1", "allowed_in": "Raman", "gruneisen_parameter": 0.72, "slope_cm-1_per_GPa": 4.5, "kinetic_energy_and_motion": "O 81%, Ge 19%"}, {"frequency_cm-1": 537, "symmetry": "E", "allowed_in": "Raman and infrared", "gruneisen_parameter": 1.14, "slope_cm-1_per_GPa": 7.3, "kinetic_energy_and_motion": "O 56%, Mg 34%; stretches Mg–O"}, {"frequency_cm-1": 542, "symmetry": "B2", "allowed_in": "Raman and infrared", "gruneisen_parameter": 1.08, "slope_cm-1_per_GPa": 7.0, "kinetic_energy_and_motion": "O 62%, Mg 28%; bends Ge₂O₇ groups"}, {"frequency_cm-1": 727, "symmetry": "E", "allowed_in": "Raman and infrared", "gruneisen_parameter": 0.64, "slope_cm-1_per_GPa": 5.5, "kinetic_energy_and_motion": "O 91%; stretches Ge–O"}, {"frequency_cm-1": 736, "symmetry": "E", "allowed_in": "Raman and infrared", "gruneisen_parameter": 0.53, "slope_cm-1_per_GPa": 4.7, "kinetic_energy_and_motion": "O 82%, Ge 16%; stretches Ge–O antisymmetrically"}, {"frequency_cm-1": 744, "symmetry": "B1", "allowed_in": "Raman", "gruneisen_parameter": 0.57, "slope_cm-1_per_GPa": 5.0, "kinetic_energy_and_motion": "O 84%; stretches Ge–O antisymmetrically"}, {"frequency_cm-1": 767, "symmetry": "B2", "allowed_in": "Raman and infrared", "gruneisen_parameter": 0.53, "slope_cm-1_per_GPa": 4.9, "kinetic_energy_and_motion": "O 87%; stretches Ge–O"}, {"frequency_cm-1": 768, "symmetry": "E", "allowed_in": "Raman and infrared", "gruneisen_parameter": 0.61, "slope_cm-1_per_GPa": 5.6, "kinetic_energy_and_motion": "O 82%, Ge 18%; stretches Ge–O antisymmetrically"}, {"frequency_cm-1": 769, "symmetry": "A1", "allowed_in": "Raman", "gruneisen_parameter": 0.5, "slope_cm-1_per_GPa": 4.6, "kinetic_energy_and_motion": "O 91%; stretches Ge–O"}, {"frequency_cm-1": 795, "symmetry": "A2", "allowed_in": "neither Raman nor infrared", "gruneisen_parameter": 0.46, "slope_cm-1_per_GPa": 4.4, "kinetic_energy_and_motion": "O 83%, Ge 17%; stretches Ge–O antisymmetrically"}, {"frequency_cm-1": 795, "symmetry": "A1", "allowed_in": "Raman", "gruneisen_parameter": 0.52, "slope_cm-1_per_GPa": 4.9, "kinetic_energy_and_motion": "O 87%; stretches Ge–O"}, {"frequency_cm-1": 797, "symmetry": "B2", "allowed_in": "Raman and infrared", "gruneisen_parameter": 0.55, "slope_cm-1_per_GPa": 5.2, "kinetic_energy_and_motion": "O 87%; stretches Ge–O"}, {"frequency_cm-1": 861, "symmetry": "E", "allowed_in": "Raman and infrared", "gruneisen_parameter": 0.84, "slope_cm-1_per_GPa": 8.6, "kinetic_energy_and_motion": "O 94%; stretches Ge–O antisymmetrically"}], "bulk_modulus_GPa": 84, "percent_change_of_axes_for_1_percent_of_volume": {"a": 0.32, "c": 0.36}}, "structure": {"cell": {"a": 8.175, "c": 5.318}, "sites": [["Sr", "4e", 0.1652, 0.6652, 0.4917], ["Mg", "2a", 0, 0, 0], ["Ge", "4e", 0.3572, 0.8572, 0.0505], ["O", "2c", 0, 0.5, 0.817], ["O", "4e", 0.3615, 0.8615, 0.7261], ["O", "8f", 0.0816, 0.1783, 0.7949]], "relaxed_in": "r²SCAN", "starting_structure": "a calculated one from the Materials Project"}, "ground_state": {"method": "r²SCAN", "program": "dft", "energy_above_hull_meV_per_atom": 0, "magnetic_order": "none"}, "notes_on_the_results": {"notes": ["A separate calculation of its harmonic spectrum, by frozen waves, found no imaginary mode at its own wavevectors."]}, "run_times": {"this_property": ["r²SCAN relaxation in a fixed cell, 5 runs (24 atoms, 175 k-points): from 20 s (2 steps) to 41 s (5 steps) on 16 vCPUs (AMD EPYC), summing to 2.5 min.", "r²SCAN DFPT Γ-point phonons with their ground state, 3 runs (24 atoms, 24 k-points): 42 to 53 s each on 16 vCPUs (AMD EPYC), summing to 2.3 min.", "Together these used 77 vCPU-minutes."]}}